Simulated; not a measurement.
{"formula": "Co2TiAl", "space_group": "Fm-3m", "property": "pair of antisites", "of": {"defect": "Al and Ti on each other's sites", "charge": 0}, "method": {"name": "r²SCAN supercell, relaxed in a fixed cell", "program": "dft", "known_error": "It wasn't checked against measurement; in our tests larger cells changed it by up to 0.52 eV, and may change it by more where the two atoms aren't neighbours or leave their sites."}, "notes": ["Two nearby atoms of unlike elements, from among Al, Co and Ti, were exchanged in an antiferromagnetic supercell of 64 atoms that repeats every 10.1 Å, and all atoms were relaxed in the fixed cell.", "The remaining notes are on the crystal's structure and ground state.", "r²SCAN can give a metal moments that are too large, or that the real one lacks, and can choose the wrong order."], "caution": "The crystal's structure or ground state is in some doubt; see the notes after the results.", "structure": {"cell": {"a": 5.82}, "sites": [["Co", "8c", 0.25, 0.25, 0.25], ["Ti", "4a", 0, 0, 0], ["Al", "4b", 0.5, 0.5, 0.5]], "relaxed_in": "r²SCAN", "starting_structure": "a calculated one from the Materials Project"}, "values": {"energy_to_exchange_two_nearby_atoms_eV": 1.39}, "ground_state": {"method": "r²SCAN", "program": "dft", "energy_above_hull_meV_per_atom": 0, "magnetic_order": "antiferromagnetic"}, "notes_on_the_results": {"notes": ["The cheapest pair is Al–Ti (2.94 Å), whose exchange takes 1.39 eV.", "The mean distance to the atoms that were nearest to each site goes from 2.52 to 2.50 Å with Ti on Al's site (8 Co) and from 2.52 to 2.52 Å with Al on Ti's site (8 Co).", "A learned potential (PET-OMat) gave DFT its first guesses, and found no other low minimum by pushing the atoms around this pair, leaving aside any in which it goes back. Also relaxed: Al–Ti (2.85 Å), 0.02 eV higher. Further pairs were relaxed only with that potential, which puts Al–Co (2.52 Å) and Co–Ti (2.52 Å) higher, though it can misrank them.", "The remaining notes are on the crystal's structure and ground state.", "In its magnetic order, a distortion strains the crystal by up to 2.2%, which is averaged out in the structure that is given."]}, "run_times": {"this_property": ["The learned potential PET-OMat, relaxations of a supercell with an antisite pair (64 atoms, 4 defect positions): 23 s on 16 vCPUs (AMD EPYC).", "r²SCAN relaxation in a fixed cell, 3 runs (64 atoms, 3×3×3 k-mesh, spin-polarised): from 68 s to 1.8 min (both of those: 4 steps) on 16 vCPUs (AMD EPYC), summing to 4.5 min.", "r²SCAN single point, 6 runs (64 atoms, spin-polarised): from 48 s (3×3×3 k-mesh) to 5.4 min (192 k-points) on 16 vCPUs (AMD EPYC), summing to 13 min.", "r²SCAN single point, 2 runs (8 atoms, spin-polarised): 9 s (216 k-points) and 29 s (1,536 k-points) on 4 vCPUs (Intel Xeon 6975P-C).", "Together these used 4.7 vCPU-hours.", "Its runs, timed or not, include those on the perfect crystal."]}}